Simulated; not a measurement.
{"formula": "Na2IrH5", "space_group": "Pnma", "property": "refractive index and optical absorption", "method": {"name": "r²SCAN with spin–orbit coupling, by independent particles, with the shift that would give HSE06's gap without the coupling, and without excitons, local fields or phonons", "program": "dft", "known_error": "In our tests it missed 15 measured gaps of compounds of Tl, Pb or Bi by 0.4 eV on average, mostly too low, and eight refractive indices were 4% too high."}, "notes": ["Each transition is smeared by 0.1 eV, which limits how well an onset is placed.", "If this gap lies between the filled and the empty d levels of Ir, excitations within that shell can absorb light far below it.", "The onsets share the error of HSE06's gap. In our tests on nine compounds of Pd, Pt or Ir without moments, none an oxide, fluoride or chloride, HSE06 missed the measured gap by 0.3 eV on average, either way.", "The remaining notes are on the crystal's structure and ground state.", "The gap in r²SCAN is typically 20 to 30% too narrow, by our tests.", "With spin–orbit coupling a gap in r²SCAN is usually too narrow, so it needn't be nearer the real one than the gap without."], "values": {"refractive_index_at_long_wavelengths": 2.0, "electronic_permittivity": 4.0, "refractive_index_at_589_nm": 2.06, "refractive_index_at_589_nm_by_polarisation": {"along a": 2.08, "along b": 2.09, "along c": 2.03}, "birefringence_at_long_wavelengths": 0.045, "birefringence_at_589_nm": 0.057, "abbe_number": 22, "onset_of_direct_absorption_at_1_per_μm_eV": 3.88, "onset_above_band_gap_eV": 0.11, "onset_of_direct_absorption_at_10_per_μm_eV": 4.7, "direct_absorption_at_589_nm_per_μm": 0, "efficiency_of_an_ideal_solar_cell_0.5_μm_thick_by_direct_absorption_percent": 0.1}, "structure": {"cell": {"a": 6.53, "b": 4.958, "c": 10.05}, "sites": [["Na", "4c", 0.0187, 0.25, 0.2105], ["Na", "4c", 0.3338, 0.25, 0.9182], ["Ir", "4c", 0.3329, 0.25, 0.5599], ["H", "4a", 0, 0, 0], ["H", "4c", 0.2006, 0.25, 0.4141], ["H", "4c", 0.4601, 0.25, 0.7009], ["H", "8d", 0.1806, 0.0245, 0.6193]], "relaxed_in": "r²SCAN", "starting_structure": "a calculated one from the Alexandria database"}, "ground_state": {"method": "r²SCAN", "program": "dft", "energy_above_hull_meV_per_atom": 15, "magnetic_order": "none"}, "notes_on_the_results": {"notes": ["Every transition is moved up by 1.05 eV, which without the coupling would make the least direct gap 4.18 eV, as in HSE06. The coupling narrows r²SCAN's least direct gap by 0.30 eV, to 2.83 eV, which the shift makes 3.88 eV. It narrows r²SCAN's band gap by 0.33 eV, and the same change turns the 4.09 eV in HSE06 into 3.77 eV.", "The polarisations' onsets lie close together: their spread, from where one reaches 1 per μm to where all do, is 0.03 eV.", "Up to 11 eV, the mean ε₂, smoothed by 0.1 eV, has a peak of 7.0 at 6.4 eV.", "Without the coupling, by the same functional and shift, absorption would reach 1 per μm at 4.18 eV, which is 0.09 eV above its band gap of 4.09 eV; the index at 589 nm would be 2.07; the Abbe number would be 21.9; a film's efficiency would be 0.0%."]}, "run_times": {"this_property": ["r²SCAN single point (32 atoms, 36 k-points): 17 s on 4 vCPUs (Intel Xeon).", "HSE06 single point with band energies (32 atoms, 16 k-points, bands at 7 k-points): 26 s on 16 vCPUs (Intel Xeon).", "r²SCAN+SOC single point with band energies (32 atoms, 36 k-points, with a search for the band edges over many further k-points): 12 s on 16 vCPUs (Intel Xeon).", "r²SCAN+SOC single point with independent-particle optics (32 atoms, 64 k-points, 1,728-point k-mesh for the optics, 358 bands): 16 min on 16 vCPUs (Intel Xeon).", "r²SCAN single point with independent-particle optics (32 atoms, 64 k-points, 1,728-point k-mesh for the optics, 179 bands): 1.8 min on 16 vCPUs (Intel Xeon).", "r²SCAN single point with independent-particle optics (32 atoms, 48 k-points, 24-point k-mesh for the optics, 179 bands, k·p interpolation between the k-points): 3.3 min on 4 vCPUs (Intel Xeon).", "Together these used 5.1 vCPU-hours."]}}